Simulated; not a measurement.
{"formula": "BaGdAuSe3", "space_group": "Cmcm", "property": "a calculation that gave no result", "of": {"calculation": "magnetocrystalline anisotropy", "settings": {"functional": "r2SCAN", "self-consistent": true}}, "method": {"name": "magnetocrystalline anisotropy, for the crystal as relaxed in r²SCAN+rVV10", "program": "dft"}, "notes": ["The remaining notes are on the crystal's structure and ground state.", "The gap in r²SCAN+rVV10 is typically 20 to 30% too narrow, by our tests.", "r²SCAN+rVV10 can choose the wrong magnetic order, or give one to a crystal that really has none."], "structure": {"cell": {"a": 4.235, "b": 14.117, "c": 10.712}, "sites": [["Ba", "4c", 0, 0.2484, 0.25], ["Gd", "4a", 0, 0, 0], ["Au", "4c", 0, 0.5356, 0.25], ["Se", "4c", 0, 0.9208, 0.25], ["Se", "8f", 0, 0.3607, 0.5507]], "relaxed_in": "r²SCAN+rVV10", "starting_structure": "a measured one from the Crystallography Open Database"}, "ground_state": {"method": "r²SCAN+rVV10", "program": "dft", "energy_above_hull_meV_per_atom": 3, "magnetic_order": "antiferromagnetic"}, "notes_on_the_results": {"notes": ["The anisotropy is not settled, since the spins' response to spin–orbit coupling comes out unstable. An unstable response may be the method's fault, or the calculated collinear order may be no minimum."]}, "run_times": {"this_calculation": ["r²SCAN single point with force-theorem magnetic anisotropy, stopped by an error, 3 runs (24 atoms, 20 k-points, spin-polarised): 92 s to 3.9 min each on 16 vCPUs (AMD EPYC), summing to 7.5 min."]}}